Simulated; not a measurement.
{"series": "GaN with 16 X on cation sites and 8 Ta on cation sites, in a cell of 48 formula units, stress-free", "what_changes": "the element X", "about": "These values are gathered from the members' own records, and the series may have further members that aren't given here. A pair of members is compared in the methods that have both. The methods disagree on it if two put it in opposite orders, each by more than any stated margin, and it's otherwise too close to tell if one is within that margin. Signs are counted likewise. A percentage is null where the mean size is within the margin. Agreement between methods doesn't show that they're right.", "quantities": [{"quantity": "the rock salt phase's energy over the wurtzite phase's, in meV per formula unit", "methods_and_checks": ["DFT, from structures that the learned potential PET-MAD proposed. Each semilocal functional has its own relaxations, and any other method is a single point on those of r²SCAN+rVV10. Rock salt's cations are always quasi-random. The nearest checks against measurements follow, for r²SCAN+rVV10. The dopant's share past which rock salt is lower than wurtzite, against where it first appears in films: 33% off on 4 values (mark 25%). This missed our marks. It's 49% against 35 to 40% in AlScN, 37% against 58% in ZnMgO, and 19% against 30% in AlCrN."], "members": [{"member": "Mg", "r²SCAN+rVV10": 204.6, "r²SCAN": 258.0, "PBEsol": 182.2, "LDA": 169.4, "HSE06": 252.3}, {"member": "Ca", "note": "Its own record lists a doubt. In r²SCAN, the rock salt phase distorted past our own limit of 0.40 Å rms.", "r²SCAN+rVV10": 93.7, "PBEsol": 85.9, "LDA": 76.2, "HSE06": 148.7}, {"member": "Zn", "r²SCAN+rVV10": 459.3, "r²SCAN": 514.8, "PBEsol": 447.0, "LDA": 454.5, "HSE06": 505.4}], "agreement": {"margin": 2.0, "all methods": {"on_each_member's_sign": {"agree": 3, "disagree": 0}, "on_each_pair's_order": {"agree": 3, "disagree": 0}}, "PBEsol against r²SCAN+rVV10": {"on_each_member's_sign": {"agree": 3, "disagree": 0}, "on_each_pair's_order": {"agree": 3, "disagree": 0}, "mean_difference": -14.2, "mean_absolute_difference_as_percent_of_the_mean_size": 5.6, "mean_absolute_difference_in_changes_between_members_as_percent_of_their_mean_size": 4.0}, "LDA against r²SCAN+rVV10": {"on_each_member's_sign": {"agree": 3, "disagree": 0}, "on_each_pair's_order": {"agree": 3, "disagree": 0}, "mean_difference": -19.2, "mean_absolute_difference_as_percent_of_the_mean_size": 7.6, "mean_absolute_difference_in_changes_between_members_as_percent_of_their_mean_size": 8.3}, "HSE06 against r²SCAN+rVV10": {"on_each_member's_sign": {"agree": 3, "disagree": 0}, "on_each_pair's_order": {"agree": 3, "disagree": 0}, "mean_difference": 49.6, "mean_absolute_difference_as_percent_of_the_mean_size": 19.6, "mean_absolute_difference_in_changes_between_members_as_percent_of_their_mean_size": 2.4}, "r²SCAN against r²SCAN+rVV10": {"on_each_member's_sign": {"agree": 2, "disagree": 0}, "on_each_pair's_order": {"agree": 1, "disagree": 0}, "mean_difference": 54.4, "mean_absolute_difference_as_percent_of_the_mean_size": 16.4, "mean_absolute_difference_in_changes_between_members_as_percent_of_their_mean_size": 0.8}}}, {"quantity": "the wurtzite phase's gap, in eV", "methods_and_checks": ["DFT, from structures that the learned potential PET-MAD proposed. Each semilocal functional has its own relaxations, and any other method is a single point on those of r²SCAN+rVV10. The gap counts a defect's level. The nearest checks against measurements follow. The HSE06 gap, against AlScN, AlBN, AlYN and ZnMgO films: 12% off on 13 values (mark 10%); the changes are 39% off; 7 of 8 go the right way. This missed our marks."], "members": [{"member": "Mg", "r²SCAN+rVV10": 1.86, "r²SCAN": 1.87, "PBEsol": 1.43, "LDA": 1.51, "HSE06": 2.66}, {"member": "Ca", "r²SCAN+rVV10": 1.31, "r²SCAN": 1.29, "PBEsol": 0.98, "LDA": 1.36, "HSE06": 2.05}, {"member": "Zn", "r²SCAN+rVV10": 1.2, "r²SCAN": 1.22, "PBEsol": 0.85, "LDA": 1.0, "HSE06": 2.07}], "agreement": {"margin": 0.03, "all methods": {"on_each_member's_sign": {"agree": 3, "disagree": 0}, "on_each_pair's_order": {"agree": 2, "disagree": 0, "too_close_to_tell": 1}}, "r²SCAN against r²SCAN+rVV10": {"on_each_member's_sign": {"agree": 3, "disagree": 0}, "on_each_pair's_order": {"agree": 3, "disagree": 0}, "mean_difference": 0.00333, "mean_absolute_difference_as_percent_of_the_mean_size": 1.1, "mean_absolute_difference_in_changes_between_members_as_percent_of_their_mean_size": 6.1}, "PBEsol against r²SCAN+rVV10": {"on_each_member's_sign": {"agree": 3, "disagree": 0}, "on_each_pair's_order": {"agree": 3, "disagree": 0}, "mean_difference": -0.37, "mean_absolute_difference_as_percent_of_the_mean_size": 25.4, "mean_absolute_difference_in_changes_between_members_as_percent_of_their_mean_size": 15.2}, "LDA against r²SCAN+rVV10": {"on_each_member's_sign": {"agree": 3, "disagree": 0}, "on_each_pair's_order": {"agree": 3, "disagree": 0}, "mean_difference": -0.167, "mean_absolute_difference_as_percent_of_the_mean_size": 13.7, "mean_absolute_difference_in_changes_between_members_as_percent_of_their_mean_size": 60.6}, "HSE06 against r²SCAN+rVV10": {"on_each_member's_sign": {"agree": 3, "disagree": 0}, "on_each_pair's_order": {"agree": 2, "disagree": 0, "too_close_to_tell": 1}, "mean_difference": 0.803, "mean_absolute_difference_as_percent_of_the_mean_size": 55.1, "mean_absolute_difference_in_changes_between_members_as_percent_of_their_mean_size": 19.7}}}, {"quantity": "the barrier to uniform reversal by the layered hexagonal structure, in meV per formula unit", "methods_and_checks": ["DFT, from structures that the learned potential PET-MAD proposed. Each semilocal functional has its own relaxations, and any other method is a single point on those of r²SCAN+rVV10. A barrier is its top over the starting state, so it leaves out the larger climb from any lower structure on the way. Barriers have no measured values. The nearest checks against measurements follow, for r²SCAN+rVV10. The steepest slope of a uniform reversal's energy against its polarisation, in stress-free cells, against alloy films' coercive fields: 4.0 times as large on 9 values (mark 50%). This missed our marks. In clamped AlScN it's 6 times. Films switch by nuclei and moving walls. That slope's relative changes, against those of coercive fields: the changes are 39% off; 12 of 14 go the right way. This met our marks."], "members": [{"member": "Mg", "r²SCAN+rVV10": 111.1, "r²SCAN": 124.6, "PBEsol": 99.3, "LDA": 93.9, "HSE06": 120.1}, {"member": "Ca", "r²SCAN+rVV10": 109.9, "r²SCAN": 123.4, "PBEsol": 92.0, "LDA": 91.0, "HSE06": 121.8}, {"member": "Zn", "r²SCAN+rVV10": 210.1, "r²SCAN": 220.4, "PBEsol": 196.8, "LDA": 201.5, "HSE06": 212.5}], "agreement": {"margin": 2.0, "all methods": {"on_each_member's_sign": {"agree": 3, "disagree": 0}, "on_each_pair's_order": {"agree": 2, "disagree": 0, "too_close_to_tell": 1}}, "r²SCAN against r²SCAN+rVV10": {"on_each_member's_sign": {"agree": 3, "disagree": 0}, "on_each_pair's_order": {"agree": 2, "disagree": 0, "too_close_to_tell": 1}, "mean_difference": 12.4, "mean_absolute_difference_as_percent_of_the_mean_size": 8.7, "mean_absolute_difference_in_changes_between_members_as_percent_of_their_mean_size": 3.2}, "PBEsol against r²SCAN+rVV10": {"on_each_member's_sign": {"agree": 3, "disagree": 0}, "on_each_pair's_order": {"agree": 2, "disagree": 0, "too_close_to_tell": 1}, "mean_difference": -14.3, "mean_absolute_difference_as_percent_of_the_mean_size": 10.0, "mean_absolute_difference_in_changes_between_members_as_percent_of_their_mean_size": 6.1}, "LDA against r²SCAN+rVV10": {"on_each_member's_sign": {"agree": 3, "disagree": 0}, "on_each_pair's_order": {"agree": 2, "disagree": 0, "too_close_to_tell": 1}, "mean_difference": -14.9, "mean_absolute_difference_as_percent_of_the_mean_size": 10.4, "mean_absolute_difference_in_changes_between_members_as_percent_of_their_mean_size": 10.3}, "HSE06 against r²SCAN+rVV10": {"on_each_member's_sign": {"agree": 3, "disagree": 0}, "on_each_pair's_order": {"agree": 2, "disagree": 0, "too_close_to_tell": 1}, "mean_difference": 7.77, "mean_absolute_difference_as_percent_of_the_mean_size": 5.4, "mean_absolute_difference_in_changes_between_members_as_percent_of_their_mean_size": 9.5}}}, {"quantity": "the barrier on the lowest free path found, in meV per formula unit", "methods_and_checks": ["DFT, from structures that the learned potential PET-MAD proposed. Each semilocal functional has its own relaxations, and any other method is a single point on those of r²SCAN+rVV10. A barrier is its top over the starting state, so it leaves out the larger climb from any lower structure on the way. On a free path the rows of atoms needn't reverse in step, so its barrier depends on the cell's size. The main method is r²SCAN+rVV10. The other methods have only the saddle that is highest in the main one. Barriers have no measured values. The nearest checks against measurements follow, for r²SCAN+rVV10. The steepest slope of a uniform reversal's energy against its polarisation, in stress-free cells, against alloy films' coercive fields: 4.0 times as large on 9 values (mark 50%). This missed our marks. In clamped AlScN it's 6 times. Films switch by nuclei and moving walls. That slope's relative changes, against those of coercive fields: the changes are 39% off; 12 of 14 go the right way. This met our marks."], "members": [{"member": "Mg", "r²SCAN+rVV10": 49.9, "r²SCAN": 46.7, "PBEsol": 45.8, "LDA": 48.9, "HSE06": 44.5}, {"member": "Ca", "r²SCAN+rVV10": 31.7, "r²SCAN": 31.0, "PBEsol": 26.6, "LDA": 36.8, "HSE06": 27.6}, {"member": "Zn", "r²SCAN+rVV10": 57.8, "r²SCAN": 51.4, "PBEsol": 52.3, "LDA": 58.6, "HSE06": 45.0}], "agreement": {"margin": 2.0, "all methods": {"on_each_member's_sign": {"agree": 3, "disagree": 0}, "on_each_pair's_order": {"agree": 2, "disagree": 0, "too_close_to_tell": 1}}, "r²SCAN against r²SCAN+rVV10": {"on_each_member's_sign": {"agree": 3, "disagree": 0}, "on_each_pair's_order": {"agree": 3, "disagree": 0}, "mean_difference": -3.43, "mean_absolute_difference_as_percent_of_the_mean_size": 7.4, "mean_absolute_difference_in_changes_between_members_as_percent_of_their_mean_size": 21.8}, "PBEsol against r²SCAN+rVV10": {"on_each_member's_sign": {"agree": 3, "disagree": 0}, "on_each_pair's_order": {"agree": 3, "disagree": 0}, "mean_difference": -4.9, "mean_absolute_difference_as_percent_of_the_mean_size": 10.5, "mean_absolute_difference_in_changes_between_members_as_percent_of_their_mean_size": 5.4}, "LDA against r²SCAN+rVV10": {"on_each_member's_sign": {"agree": 3, "disagree": 0}, "on_each_pair's_order": {"agree": 3, "disagree": 0}, "mean_difference": 1.63, "mean_absolute_difference_as_percent_of_the_mean_size": 4.9, "mean_absolute_difference_in_changes_between_members_as_percent_of_their_mean_size": 23.4}, "HSE06 against r²SCAN+rVV10": {"on_each_member's_sign": {"agree": 3, "disagree": 0}, "on_each_pair's_order": {"agree": 2, "disagree": 0, "too_close_to_tell": 1}, "mean_difference": -7.43, "mean_absolute_difference_as_percent_of_the_mean_size": 16.0, "mean_absolute_difference_in_changes_between_members_as_percent_of_their_mean_size": 33.3}}}, {"quantity": "the polarisation that reverses by the layered hexagonal structure, in μC/cm²", "methods_and_checks": ["DFT, from structures that the learned potential PET-MAD proposed. Each semilocal functional has its own relaxations, and any other method is a single point on those of r²SCAN+rVV10. The nearest checks against measurements follow, for r²SCAN+rVV10. The polarisation, against the remanent one of AlScN, AlBN, AlYN, AlGdN, GaScN and ZnMgO films: 7% off on 15 values (mark 10%); the changes are 37% off; 6 of 6 go the right way. This met our marks."], "members": [{"member": "Mg", "r²SCAN+rVV10": 117.9, "r²SCAN": 117.8, "PBEsol": 117.5, "LDA": 119.2}, {"member": "Ca", "r²SCAN+rVV10": 108.0, "r²SCAN": 108.1, "PBEsol": 108.3, "LDA": 111.2}, {"member": "Zn", "r²SCAN+rVV10": 122.3, "r²SCAN": 120.9, "PBEsol": 121.4, "LDA": 124.7}], "agreement": {"margin": 0.3, "all methods": {"on_each_member's_sign": {"agree": 3, "disagree": 0}, "on_each_pair's_order": {"agree": 3, "disagree": 0}}, "r²SCAN against r²SCAN+rVV10": {"on_each_member's_sign": {"agree": 3, "disagree": 0}, "on_each_pair's_order": {"agree": 3, "disagree": 0}, "mean_difference": -0.467, "mean_absolute_difference_as_percent_of_the_mean_size": 0.5, "mean_absolute_difference_in_changes_between_members_as_percent_of_their_mean_size": 10.5}, "PBEsol against r²SCAN+rVV10": {"on_each_member's_sign": {"agree": 3, "disagree": 0}, "on_each_pair's_order": {"agree": 3, "disagree": 0}, "mean_difference": -0.333, "mean_absolute_difference_as_percent_of_the_mean_size": 0.5, "mean_absolute_difference_in_changes_between_members_as_percent_of_their_mean_size": 8.4}, "LDA against r²SCAN+rVV10": {"on_each_member's_sign": {"agree": 3, "disagree": 0}, "on_each_pair's_order": {"agree": 3, "disagree": 0}, "mean_difference": 2.3, "mean_absolute_difference_as_percent_of_the_mean_size": 2.0, "mean_absolute_difference_in_changes_between_members_as_percent_of_their_mean_size": 13.3}}}]}